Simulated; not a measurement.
{"formula": "Bi3In5S12", "space_group": "C2/m", "property": "point defect", "of": {"defect": "In vacancy", "site": ["In", "2c", 0, 0, 0.5]}, "method": {"name": "HSE06 supercell at one k-point, with the atoms held where r²SCAN left them after a search in PBEsol, and corrected for its size", "program": "VASP 6.6.1, with our DFT code for the band gap and the permittivities, and pydefect 0.10.1 for the correction"}, "notes": ["At a charge of −1 or above, the vacancy's holes can bond the anions around it in many ways. So further starting structures brought those anions together, or moved one towards the empty site. The most promising new structures, if any, were also relaxed in r²SCAN, and count where it finds them clearly lower. A still lower one isn't ruled out.", "Only the nearest neighbours are listed, so longer bonds may be left out.", "The remaining notes are on the crystal's structure and ground state.", "With spin–orbit coupling a gap in r²SCAN is usually too narrow, so it needn't be nearer the real one than the gap without."], "caution": "Some of these results are doubtful; see the notes after them.", "structure": {"cell": {"a": 33.42, "b": 3.893, "c": 14.465, "beta": 90.37}, "sites": [["Bi", "4i", 0.1344, 0, 0.4855], ["Bi", "4i", 0.3228, 0, 0.7698], ["Bi", "4i", 0.447, 0, 0.2903], ["In", "2a", 0, 0, 0], ["In", "2c", 0, 0, 0.5], ["In", "4i", 0.0699, 0, 0.22], ["In", "4i", 0.2179, 0, 0.9161], ["In", "4i", 0.3264, 0, 0.2799], ["In", "4i", 0.4022, 0, 0.0058], ["S", "4i", 0.0057, 0, 0.3186], ["S", "4i", 0.0621, 0, 0.9013], ["S", "4i", 0.1144, 0, 0.6816], ["S", "4i", 0.1251, 0, 0.1028], ["S", "4i", 0.1931, 0, 0.3483], ["S", "4i", 0.2217, 0, 0.7372], ["S", "4i", 0.2277, 0, 0.0902], ["S", "4i", 0.3185, 0, 0.459], ["S", "4i", 0.3376, 0, 0.1016], ["S", "4i", 0.397, 0, 0.6897], ["S", "4i", 0.4473, 0, 0.473], ["S", "4i", 0.4661, 0, 0.8947]], "relaxed_in": "r²SCAN", "starting_structure": "a calculated one from the Materials Project"}, "values": {"host_band_gap_eV": 2.09, "stable_charges": null, "transition_levels": [{"charges": "+1/-3", "above_valence_band_eV": null, "below_conduction_band_eV": null}]}, "ground_state": {"method": "r²SCAN", "program": "our DFT code", "energy_above_hull_meV_per_atom": 10, "magnetic_order": "none"}, "notes_on_the_results": {"notes": ["Charges from +1 to −3 were calculated, in a supercell of 120 atoms whose images lie 11.7 Å apart. There, at one mean-value k-point, away from Γ, VASP relaxed 43 defect structures with PBEsol, and then, with r²SCAN, the best at each charge that the defect held. A relaxation stops, often at its first step in the second functional, once it is predicted to gain under 4 meV more in the first or 8 meV in the second, and that gain is counted. One that runs out of steps may have up to 50 meV left. The size correction (after Kumagai and Oba) uses a static permittivity of 28 to 63 by axis. Of three sites it is on the one that is lowest at a charge of −3, by 0.01 and 0.50 eV in PBEsol. Its other charges were started only there, and on another site its levels may differ. Of the ten sites that In has, only three were calculated.", "VASP then ran HSE06 on four of the defect's structures and on the perfect cell, with the atoms held. Those are the states that were stable in r²SCAN or might become so, and the hybrid hasn't tested any other charge. The valence-band top is the perfect cell's highest level, moved by r²SCAN's step from its k-point to the true top, and the gap of 2.1 eV is HSE06's by our DFT code. These values leave out spin–orbit coupling, which narrows the ground state's gap by 0.12 eV.", "As the Fermi level rises through the gap, the defect's charge seems to go from +1 to −3. (+1/−3) isn't settled: at a charge of 0, its hole might trap itself in so polar a crystal, and no distortion that would trap it was calculated. The charge of +1 may not be stable at all, since the state at a charge of 0 may lie lower.", "Counting from the valence-band top, the study from r²SCAN's energies, in the same gap, has (+1/−3) unsettled at 0.78 eV.", "At a charge of −3, its 6 nearest S (at first 2.65 Å away) move by up to 0.2 Å outwards and 0.1 Å inwards. At a charge of +1, one S atom nearby moves 2.4 Å, into the empty site, and then has 2 S at 2.03 to 2.12 Å.", "These further numbers aren't settled. By HSE06's own states, at +1, −1, −2 and −3, (+1/−3) lies 0.80 eV above the valence-band top.", "The study in r²SCAN has these doubts, which the hybrid hasn't tested. With the Fermi level at the valence-band top, S on In's site and a distant vacancy of S together cost 1.7 eV less, so there this vacancy may turn into such a pair.", "The remaining notes are on the crystal's structure and ground state.", "The crystal's relaxation began in space group P1 with 40 atoms in the primitive cell, and ended within 0.03 Å of the higher symmetry of space group C2/m.", "The ground state's band edges weren't searched for again with spin–orbit coupling, so its gap with that may be too wide.", "Spin–orbit coupling narrows the gap in r²SCAN little, if at all. In our tests on such compounds of Pb, Bi or Po, that gap was typically 20 to 30% narrower than HSE06's, which may itself be too wide."], "on_the_method": {"known_error": "This sort of defect wasn't checked systematically, but donors' levels deeper than 0.1 eV were 0.3 eV from measured ones on average, and anion vacancies' 0.5 eV."}}, "run_times": {"this_property": ["Our DFT code, r²SCAN single point, 2 runs (40 atoms): 12 s (10 k-points) and 76 s (48 k-points) on 16 vCPUs (Intel Xeon).", "Our DFT code, HSE06 single point with band energies (40 atoms, 6 k-points, bands at 4 k-points): 5.5 min on 32 vCPUs (Intel Xeon).", "Our DFT code, r²SCAN single point with band energies (40 atoms, 20 k-points, bands at 4 k-points): 17 s on 16 vCPUs (AMD EPYC).", "Our DFT code, r²SCAN DFPT Γ-point phonons, permittivity and Born charges with their ground state (40 atoms, 20 k-points, further k-points of its own for the field's response): 21 min on 16 vCPUs (Intel Xeon).", "Our DFT code, r²SCAN DFPT Γ-point phonons with their ground state (40 atoms, 64 k-points): 74 min on 16 vCPUs (Intel Xeon).", "pydefect, finite-size charge corrections, 52 runs: 2 to 5 s each on 4 vCPUs, summing to 2.1 min.", "Its runs, timed or not, include those on the perfect crystal, and the semilocal search for the defect's structures."]}}